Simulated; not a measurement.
{"subject": "A step of wet etching: the Si–C bond of Si(OSiH₃)₃–CH₃, attacked in water by water, with 3 further water molecules", "context": "The cluster is a free molecule that stands for one site of a low-k organosilicate, with no lattice to hold it. The etchant is met in rinses and every aqueous bath. Clusters and etchants are crossed systematically, so this needn't be a workable etch, and one step's rate isn't a film's etch rate.", "cluster_smiles": "[SiH3]O[Si:1](O[SiH3])(O[SiH3])[CH3:2]", "etchant_smiles": "[OH2:3]", "numbered_atoms": "1 is the centre, 2 leaves it, and 3 or an atom like it attacks. Protons on N, O, S and halogens are free to move, so the names are of the starting forms.", "total_charge": 0, "method": {"search": "A learned potential (OrbMol-v2), with a correction for the solvent that we fitted to DFT, searched at random for the complexes, intermediates and saddles, with protons passing directly or by way of the other molecules. It kept only paths on which the named etchant breaks the named bond, though a water may bind the centre too, and which leave the cluster's other bonds whole. So an attack by another of the molecules, on another bond or on a capping group may be faster. Most of that search ran on a quicker network that we taught to copy the potential, which then refined the lowest. All structures are closed shells, so no path by way of radicals, or of the solid's own electrons and holes, was searched.", "structures_and_vibrations": "B3LYP-D4 in PySCF, in a C-PCM continuum of water with SMD's radii (but at least 2 Å for metals), then converged the lowest candidates, followed each saddle downhill to both its ends by relaxations in short steps, and gave the vibrations, by differences of its forces. Its basis is def2-SVP on H to F, and def2-TZVP on heavier atoms without the main groups' f functions, with diffuse functions on N, chalcogens and halogens. Every structure, vibration and energy here is from DFT or beyond. ", "energies": "Final energies are single points by PySCF, in the def2-TZVPD basis with density fitting, in SMD's continuum of water at 25 °C, with SMD18's radii for Br and I and at least 2 Å for each metal. Elements past Kr have def2's scalar-relativistic core potentials, and there is no other relativity, no spin–orbit coupling and no counterpoise correction. The second continuum is C-PCM, with 1.2 times the van der Waals radii (1.32 Å for H, and at least 2.4 Å for metals) and no surface tensions. The values in a vacuum are on the same structures. There most ions with two or more negative charges don't bind their last electrons, which only the basis holds in. CCSD(T) is a composite estimate of its basis limit in a vacuum, with ωB97M-V's solvation energy added: Hartree–Fock in quadruple zeta, MP2's correlation extrapolated from triple and quadruple zeta (both by PySCF), and Psi4's DLPNO-CCSD(T) less its local MP2 in triple zeta, with its normal cut-offs, but for a tight one on pairs and looser ones on triples. The bases are jun-cc-pV(n+d)Z for H, B to F and Al to Cl, cc-pwCVnZ for the d block, and aug-cc-pwCVnZ less its highest diffuse shell for the heavier p block, with core potentials from Cu on. The d block's outer cores and the heavier p block's d shells are correlated, and other cores are frozen. On 14 small reactions of ours, the local approximation was 0.014 eV (0.6% of their mean size) from canonical CCSD(T) on average, and at most 0.04 eV (3%), and bound every complex a little too weakly.", "charges_and_bond_orders": "Charges, Wiberg's bond orders (both in intrinsic atomic orbitals) and frontier levels are ωB97M-V's in SMD. Atoms are numbered by their lines in that point's own structure, and angles are in degrees.", "free_energies": "A free energy adds to each method's energy the zero-point and thermal terms of a rigid rotor and harmonic oscillator, with Grimme's free-rotor entropy for soft modes, at 1 mol/L. Each state is the lowest arrangement that was found for it, with no symmetry number or entropy of conformers, so values are for one bond. Changes of conformer and of hydrogen bonds, the moves of protons away from an intermediate's centre or within the reactants' and products' complexes, and a metal's uptake of water are all taken to be fast.", "barriers_and_rates": "The barrier is the largest rise in free energy along the path, from the separate reactants, their complex, or any intermediate that is reached before that rise's top. B3LYP-D4, with estimated thermal terms, judges which minima off the path are so reached. But where such a minimum seemed deep enough to raise the barrier, and its way in lay within about 30 kJ/mol of that top, ωB97M-V at 25 °C settles it for all methods. Every method's barrier is along the path that is lowest by ωB97M-V, which needn't be its own lowest. Rates are Eyring's, with no tunnelling or recrossing. The continuum is that of pure water at 25 °C at every temperature, which is a rough stand-in for a hot or concentrated bath, and its own entropy is counted in the energy. Bringing molecules together costs a gas's entropy here, so a barrier from the separate reactants probably grows too fast with temperature, by roughly 15 kJ/mol in 100 K, and these rates give no reliable activation energy."}, "known_errors": "These calculations missed their check against measurements, in every method. On 31 measured rates of molecules in water, ωB97M-V's barriers are 13 kJ/mol (17%) off on average, which is over a hundredfold in rate. It orders 49 of 53 clearly different pairs of molecules' rates rightly, but its differences are about as far off as the measured ones are large. Against 19 etch rates of Si, Ge and their compounds, each taken as one site's barrier, it's 27 kJ/mol (30%) off, and orders only 16 of 21 clear pairs rightly, so it doesn't predict selectivities. Its 22 activation energies are 30 kJ/mol (51%) too low on average. No molecule tested an oxidation, fluoride's attack on Si, or any bond of Si or Ge but Si–O, and nothing tested HfO₂, ZrO₂, a low-k film or any III–V compound but AlN. In our own tests, three new searches in place of the one, with an earlier and less thorough way of following them up, moved 102 barriers by 4 kJ/mol (6%) on average, 13 of them by over 10, and by at most 26. Converging and vibrating the structures again in a triple-zeta basis on every atom moved 21 smaller cases' barriers by 1.2 kJ/mol (1.4%) on average, and by at most 4. The forces leave out the grid's response. Adding it, on a finer grid, moved 34 structures' free energies by 0.3 kJ/mol on average (0.4% of a typical barrier), and by at most 3.", "separate_reactants": {"about": "The zero of every level is the cluster alone at 1 mol/L, and the etchant together with its waters at 13.8 mol/L, which is pure water's 55.3 shared among such clusters, each in the continuum.", "cluster": {"centre": "Si2", "centre's_charge": 1.84, "centre's_neighbours": [{"atoms": "Si2–C1", "group": "CH₃, which leaves", "length_ang": 1.834, "bond_order": 0.82, "charge": -0.93}, {"atoms": "Si2–O3", "group": "O(Si)", "length_ang": 1.637, "bond_order": 0.72, "charge": -1.01, "hydrogen_bonds_accepted": 0, "angle_from_the_leaving_atom": 111}, {"atoms": "Si2–O5", "group": "O(Si)", "length_ang": 1.637, "bond_order": 0.72, "charge": -1.01, "hydrogen_bonds_accepted": 0, "angle_from_the_leaving_atom": 111}, {"atoms": "Si2–O7", "group": "O(Si)", "length_ang": 1.637, "bond_order": 0.72, "charge": -1.01, "hydrogen_bonds_accepted": 0, "angle_from_the_leaving_atom": 111}], "highest_filled_eV": -10.901, "lowest_empty_eV": 0.839}, "etchant_with_its_waters": {"molecules": "4 H₂O", "highest_filled_eV": -11.552}}, "mechanism": "associative: the centre takes a new group, and the bond breaks afterwards", "lowest_path_found": [{"point": "the reactants' complex", "molecules": "Si₄CH₁₂O₃ + 4 H₂O", "free_energy_at_25_C_kJ_per_mol": {"ωB97M-V": 27.3, "PBE0-D3(BJ)": 26.9, "r²SCAN-D4": 24.4, "LC-ωPBE-D3(BJ)": 28.9, "CCSD(T)": 29.9, "ωB97M-V in C-PCM": 31.0}, "energy_without_thermal_terms_by_ωB97M-V_kJ_per_mol": -24.5, "centre": "Si3", "centre's_charge": 1.83, "centre's_neighbours": [{"atoms": "Si3–C8", "group": "CH₃, which leaves", "length_ang": 1.838, "bond_order": 0.81, "charge": -0.94}, {"atoms": "Si3–O2", "group": "O(Si)", "length_ang": 1.64, "bond_order": 0.72, "charge": -1.0, "hydrogen_bonds_accepted": 1, "angle_from_the_leaving_atom": 112}, {"atoms": "Si3–O4", "group": "O(Si)", "length_ang": 1.648, "bond_order": 0.7, "charge": -1.0, "hydrogen_bonds_accepted": 1, "angle_from_the_leaving_atom": 111}, {"atoms": "Si3–O6", "group": "O(Si)", "length_ang": 1.624, "bond_order": 0.75, "charge": -1.0, "hydrogen_bonds_accepted": 0, "angle_from_the_leaving_atom": 113}], "imaginary_modes_counted_as_real_per_cm": ["10i"]}, {"point": "saddle 1", "what": "Between the two ends of its descents, Si3–O9 forms, H26 moves from O9 to O11 and H32 moves from O11 to O10.", "unstable_mode_per_cm": "386i", "that_mode_mostly_changes": ["O11–H32", "O10–H32"], "free_energy_at_25_C_kJ_per_mol": {"ωB97M-V": 115.3, "PBE0-D3(BJ)": 114.1, "r²SCAN-D4": 101.1, "LC-ωPBE-D3(BJ)": 114.4, "CCSD(T)": 132.0, "ωB97M-V in C-PCM": 125.4}, "energy_without_thermal_terms_by_ωB97M-V_kJ_per_mol": 55.5, "centre": "Si3", "centre's_charge": 1.74, "centre's_neighbours": [{"atoms": "Si3–C8", "group": "CH₃, which leaves", "length_ang": 1.883, "bond_order": 0.77, "charge": -0.9}, {"atoms": "Si3–O2", "group": "O(Si)", "length_ang": 1.695, "bond_order": 0.66, "charge": -1.01, "hydrogen_bonds_accepted": 0, "angle_from_the_leaving_atom": 128}, {"atoms": "Si3–O4", "group": "O(Si)", "length_ang": 1.677, "bond_order": 0.67, "charge": -1.0, "hydrogen_bonds_accepted": 0, "angle_from_the_leaving_atom": 117}, {"atoms": "Si3–O6", "group": "O(Si)", "length_ang": 1.828, "bond_order": 0.47, "charge": -1.0, "hydrogen_bonds_accepted": 1, "angle_from_the_leaving_atom": 90}, {"atoms": "Si3–O9", "group": "OH", "length_ang": 1.824, "bond_order": 0.5, "charge": -0.88, "hydrogen_bonds_accepted": 1, "angle_from_the_leaving_atom": 90}], "other_changing_bonds": [{"atoms": "O9–H26", "length_ang": 1.564, "bond_order": 0.18}, {"atoms": "O10–H32", "length_ang": 1.15, "bond_order": 0.48}, {"atoms": "O11–H26", "length_ang": 1.028, "bond_order": 0.66}, {"atoms": "O11–H32", "length_ang": 1.282, "bond_order": 0.36}]}, {"point": "intermediate 1", "what": "an adduct", "molecules": "Si₄CH₁₃O₄⁻ + H₃O⁺ + 2 H₂O", "free_energy_at_25_C_kJ_per_mol": {"ωB97M-V": 102.6, "PBE0-D3(BJ)": 98.7, "r²SCAN-D4": 90.1, "LC-ωPBE-D3(BJ)": 100.1, "CCSD(T)": 114.7, "ωB97M-V in C-PCM": 109.0}, "energy_without_thermal_terms_by_ωB97M-V_kJ_per_mol": 46.0, "centre": "Si3", "centre's_charge": 1.77, "centre's_neighbours": [{"atoms": "Si3–C8", "group": "CH₃, which leaves", "length_ang": 1.875, "bond_order": 0.78, "charge": -0.92}, {"atoms": "Si3–O2", "group": "O(Si)", "length_ang": 1.684, "bond_order": 0.66, "charge": -1.0, "hydrogen_bonds_accepted": 0, "angle_from_the_leaving_atom": 121}, {"atoms": "Si3–O4", "group": "O(Si)", "length_ang": 1.787, "bond_order": 0.52, "charge": -1.03, "hydrogen_bonds_accepted": 0, "angle_from_the_leaving_atom": 94}, {"atoms": "Si3–O6", "group": "O(Si)", "length_ang": 1.785, "bond_order": 0.52, "charge": -1.01, "hydrogen_bonds_accepted": 1, "angle_from_the_leaving_atom": 94}, {"atoms": "Si3–O11", "group": "OH", "length_ang": 1.747, "bond_order": 0.58, "charge": -0.77, "hydrogen_bonds_accepted": 1, "angle_from_the_leaving_atom": 120}], "imaginary_modes_counted_as_real_per_cm": ["349i"]}, {"point": "saddle 2", "what": "Between the two ends of its descents, Si3–C8 breaks and H27 moves from O10 to C8.", "unstable_mode_per_cm": "1296i", "that_mode_mostly_changes": ["O10–H27", "C8–H27"], "free_energy_at_25_C_kJ_per_mol": {"ωB97M-V": 206.5, "PBE0-D3(BJ)": 200.1, "r²SCAN-D4": 185.2, "LC-ωPBE-D3(BJ)": 205.0, "CCSD(T)": 220.9, "ωB97M-V in C-PCM": 213.2}, "energy_without_thermal_terms_by_ωB97M-V_kJ_per_mol": 145.8, "centre": "Si3", "centre's_charge": 1.81, "centre's_neighbours": [{"atoms": "Si3–C8", "group": "CH₄, which leaves", "length_ang": 2.07, "bond_order": 0.44, "charge": -0.87}, {"atoms": "Si3–O2", "group": "O(Si)", "length_ang": 1.672, "bond_order": 0.67, "charge": -1.0, "hydrogen_bonds_accepted": 0, "angle_from_the_leaving_atom": 114}, {"atoms": "Si3–O4", "group": "O(Si)", "length_ang": 1.708, "bond_order": 0.59, "charge": -1.01, "hydrogen_bonds_accepted": 0, "angle_from_the_leaving_atom": 86}, {"atoms": "Si3–O6", "group": "O(Si)", "length_ang": 1.756, "bond_order": 0.55, "charge": -1.01, "hydrogen_bonds_accepted": 1, "angle_from_the_leaving_atom": 86}, {"atoms": "Si3–O9", "group": "OH", "length_ang": 1.686, "bond_order": 0.7, "charge": -0.86, "hydrogen_bonds_accepted": 1, "angle_from_the_leaving_atom": 128}], "other_changing_bonds": [{"atoms": "C8–H27", "length_ang": 1.346, "bond_order": 0.44}, {"atoms": "O10–H27", "length_ang": 1.303, "bond_order": 0.35}]}, {"point": "the products' complex", "molecules": "Si₄H₁₀O₄ + CH₄ + 3 H₂O", "free_energy_at_25_C_kJ_per_mol": {"ωB97M-V": -66.1, "PBE0-D3(BJ)": -61.0, "r²SCAN-D4": -70.1, "LC-ωPBE-D3(BJ)": -64.4, "CCSD(T)": -64.7, "ωB97M-V in C-PCM": -64.4}, "energy_without_thermal_terms_by_ωB97M-V_kJ_per_mol": -111.8, "centre": "Si3", "centre's_charge": 1.94, "centre's_neighbours": [{"atoms": "Si3–C8", "group": "CH₄, which leaves", "length_ang": 3.894, "bond_order": 0, "charge": -0.66}, {"atoms": "Si3–O2", "group": "O(Si)", "length_ang": 1.617, "bond_order": 0.73, "charge": -1.01, "hydrogen_bonds_accepted": 0}, {"atoms": "Si3–O4", "group": "O(Si)", "length_ang": 1.61, "bond_order": 0.73, "charge": -1.01, "hydrogen_bonds_accepted": 0}, {"atoms": "Si3–O6", "group": "O(Si)", "length_ang": 1.643, "bond_order": 0.68, "charge": -1.01, "hydrogen_bonds_accepted": 1}, {"atoms": "Si3–O9", "group": "OH", "length_ang": 1.62, "bond_order": 0.8, "charge": -0.93, "hydrogen_bonds_accepted": 0}]}], "barrier": {"at_25_C_kJ_per_mol": {"ωB97M-V": 206.5, "PBE0-D3(BJ)": 200.1, "r²SCAN-D4": 185.2, "LC-ωPBE-D3(BJ)": 205.0, "CCSD(T)": 220.9, "ωB97M-V in C-PCM": 213.2}, "range_over_the_methods_kJ_per_mol": 35.7, "that_range_as_percent_of_ωB97M-V's_barrier": 17, "by_ωB97M-V_it_runs": "from the separate reactants to saddle 2", "its_parts_by_ωB97M-V_kJ_per_mol": {"energy_in_a_vacuum": 143.1, "the_continuum": 2.7, "zero_point_energy": 4.2, "thermal_enthalpy": -6.7, "minus_T_times_entropy": 63.2}, "the_same_rise_by_the_structures'_B3LYP-D4_kJ_per_mol": 221.9}, "rates": [{"celsius": 25, "barrier_by_ωB97M-V_kJ_per_mol": 206.5, "log10_of_the_rate_per_second_in_pure_water": {"ωB97M-V": -23.4, "PBE0-D3(BJ)": -22.3, "r²SCAN-D4": -19.7, "LC-ωPBE-D3(BJ)": -23.1, "CCSD(T)": -25.9, "ωB97M-V in C-PCM": -24.5}}, {"celsius": 80, "barrier_by_ωB97M-V_kJ_per_mol": 217.7, "log10_of_the_rate_per_second_in_pure_water": {"ωB97M-V": -19.3, "PBE0-D3(BJ)": -18.4, "r²SCAN-D4": -16.2, "LC-ωPBE-D3(BJ)": -19.1, "CCSD(T)": -21.5, "ωB97M-V in C-PCM": -20.3}}, {"celsius": 160, "barrier_by_ωB97M-V_kJ_per_mol": 233.9, "log10_of_the_rate_per_second_in_pure_water": {"ωB97M-V": -15.3, "PBE0-D3(BJ)": -14.5, "r²SCAN-D4": -12.7, "LC-ωPBE-D3(BJ)": -15.1, "CCSD(T)": -17.0, "ωB97M-V in C-PCM": -16.1}}], "another_path": {"mechanism": "associative: the centre takes a new group, and the bond breaks afterwards", "points": ["the reactants' complex", {"point": "saddle 3", "what": "Between the two ends of its descents, Si3–O9 forms.", "unstable_mode_per_cm": "80i", "that_mode_mostly_changes": ["Si3–O9"], "free_energy_at_25_C_kJ_per_mol": {"ωB97M-V": 108.9, "PBE0-D3(BJ)": 110.0, "r²SCAN-D4": 104.4, "LC-ωPBE-D3(BJ)": 109.2, "CCSD(T)": 117.7, "ωB97M-V in C-PCM": 112.9}, "energy_without_thermal_terms_by_ωB97M-V_kJ_per_mol": 48.1, "centre": "Si3", "centre's_charge": 1.78, "centre's_neighbours": [{"atoms": "Si3–C8", "group": "CH₃, which leaves", "length_ang": 1.859, "bond_order": 0.78, "charge": -0.93}, {"atoms": "Si3–O2", "group": "O(Si)", "length_ang": 1.725, "bond_order": 0.6, "charge": -1.02, "hydrogen_bonds_accepted": 0, "angle_from_the_leaving_atom": 104}, {"atoms": "Si3–O4", "group": "O(Si)", "length_ang": 1.732, "bond_order": 0.59, "charge": -1.0, "hydrogen_bonds_accepted": 1, "angle_from_the_leaving_atom": 102}, {"atoms": "Si3–O6", "group": "O(Si)", "length_ang": 1.704, "bond_order": 0.64, "charge": -1.0, "hydrogen_bonds_accepted": 0, "angle_from_the_leaving_atom": 111}, {"atoms": "Si3–O9", "group": "OH₂", "length_ang": 1.901, "bond_order": 0.43, "charge": -0.69, "hydrogen_bonds_accepted": 0, "angle_from_the_leaving_atom": 105}]}, {"point": "intermediate 2", "what": "an adduct", "molecules": "Si₄CH₁₄O₄ + 3 H₂O", "free_energy_at_25_C_kJ_per_mol": {"ωB97M-V": 97.3, "PBE0-D3(BJ)": 99.8, "r²SCAN-D4": 92.1, "LC-ωPBE-D3(BJ)": 98.2, "CCSD(T)": 105.7, "ωB97M-V in C-PCM": 101.6}, "energy_without_thermal_terms_by_ωB97M-V_kJ_per_mol": 37.6, "centre": "Si3", "centre's_charge": 1.78, "centre's_neighbours": [{"atoms": "Si3–C8", "group": "CH₃, which leaves", "length_ang": 1.872, "bond_order": 0.78, "charge": -0.92}, {"atoms": "Si3–O2", "group": "O(Si)", "length_ang": 1.777, "bond_order": 0.53, "charge": -1.01, "hydrogen_bonds_accepted": 1, "angle_from_the_leaving_atom": 95}, {"atoms": "Si3–O4", "group": "O(Si)", "length_ang": 1.683, "bond_order": 0.67, "charge": -1.0, "hydrogen_bonds_accepted": 0, "angle_from_the_leaving_atom": 122}, {"atoms": "Si3–O6", "group": "O(Si)", "length_ang": 1.76, "bond_order": 0.54, "charge": -1.03, "hydrogen_bonds_accepted": 0, "angle_from_the_leaving_atom": 95}, {"atoms": "Si3–O9", "group": "OH₂", "length_ang": 1.782, "bond_order": 0.52, "charge": -0.7, "hydrogen_bonds_accepted": 0, "angle_from_the_leaving_atom": 119}]}, {"point": "saddle 4", "what": "Between the two ends of its descents, Si3–C8 breaks, H25 moves from O11 to O12, H27 moves from O10 to C8, H30 moves from O9 to O11 and H31 moves from O12 to O10.", "unstable_mode_per_cm": "1296i", "that_mode_mostly_changes": ["O10–H27", "C8–H27"], "free_energy_at_25_C_kJ_per_mol": {"ωB97M-V": 210.8, "PBE0-D3(BJ)": 203.6, "r²SCAN-D4": 190.3, "LC-ωPBE-D3(BJ)": 208.2, "CCSD(T)": 226.5, "ωB97M-V in C-PCM": 218.1}, "energy_without_thermal_terms_by_ωB97M-V_kJ_per_mol": 155.0, "centre": "Si3", "centre's_charge": 1.81, "centre's_neighbours": [{"atoms": "Si3–C8", "group": "CH₄, which leaves", "length_ang": 2.063, "bond_order": 0.45, "charge": -0.88}, {"atoms": "Si3–O2", "group": "O(Si)", "length_ang": 1.715, "bond_order": 0.58, "charge": -1.01, "hydrogen_bonds_accepted": 0, "angle_from_the_leaving_atom": 87}, {"atoms": "Si3–O4", "group": "O(Si)", "length_ang": 1.677, "bond_order": 0.66, "charge": -1.01, "hydrogen_bonds_accepted": 0, "angle_from_the_leaving_atom": 113}, {"atoms": "Si3–O6", "group": "O(Si)", "length_ang": 1.736, "bond_order": 0.58, "charge": -1.04, "hydrogen_bonds_accepted": 0, "angle_from_the_leaving_atom": 86}, {"atoms": "Si3–O9", "group": "OH", "length_ang": 1.688, "bond_order": 0.69, "charge": -0.85, "hydrogen_bonds_accepted": 1, "angle_from_the_leaving_atom": 130}], "other_changing_bonds": [{"atoms": "C8–H27", "length_ang": 1.367, "bond_order": 0.41}, {"atoms": "O10–H27", "length_ang": 1.271, "bond_order": 0.37}, {"atoms": "O10–H31", "length_ang": 1.02, "bond_order": 0.67}]}, "the products' complex"], "barrier_at_25_C_kJ_per_mol": {"ωB97M-V": 210.8, "PBE0-D3(BJ)": 203.6, "r²SCAN-D4": 190.3, "LC-ωPBE-D3(BJ)": 208.2, "CCSD(T)": 226.5, "ωB97M-V in C-PCM": 218.1}}, "net_reaction": {"about": "That bond's reaction with the neutral reagent, between separate molecules in the continuum with no explicit water, each at 1 mol/L but for water, which is pure. Against eight measured equilibria, ωB97M-V's net reactions are 28 kJ/mol (109%) too favourable for the four in which HF replaces a borate's OH, and 6 (47%) off on average for the rest.", "smiles": "C[Si](O[SiH3])(O[SiH3])O[SiH3] + O >> C + O[Si](O[SiH3])(O[SiH3])O[SiH3]", "free_energy_at_25_C_kJ_per_mol": {"ωB97M-V": -94.9, "PBE0-D3(BJ)": -88.9, "r²SCAN-D4": -99.1, "LC-ωPBE-D3(BJ)": -89.6, "CCSD(T)": -96.8, "ωB97M-V in C-PCM": -103.2}, "energy_without_thermal_terms_by_ωB97M-V_kJ_per_mol": -84.5}, "other_saddles_or_held_points": {"about": "These are the structures' own B3LYP-D4 energies, with no thermal terms, above the reactants' complex. None is on the paths above.", "list": [{"between": ["the reactants' complex", "the products' complex"], "is_a_saddle": true, "energy_kJ_per_mol": 199.5, "changing_bonds_ang": ["Si–C 2.07", "C–H 1.37", "O–H 1.56", "O–H 1.02", "O–H 1.27"]}]}, "starts_in_the_search": 8294, "doubts": ["Some of these results are doubtful; see the notes after them."], "series": ["Si–CH₃, with OH or OSiH₃ on the centre, in which what changes is the number of OSiH₃ groups on the centre", "Si(OSiH₃)₃–CH₃ with each etchant"], "structures_ang": {"the separate cluster": ["C -0.436 2.514 -1.015", "Si -0.142 0.832 -0.345", "O -1.552 0.116 0.077", "Si -2.288 -0.923 1.121", "O 0.814 0.897 0.982", "Si 1.932 0.108 1.898", "O 0.594 -0.116 -1.459", "Si 0.783 -1.652 -2.021", "H 0.515 2.979 -1.320", "H -0.908 3.155 -0.255", "H -1.099 2.469 -1.893", "H -1.984 -0.538 2.520", "H -1.806 -2.304 0.877", "H -3.748 -0.852 0.884", "H 2.375 1.025 2.972", "H 1.325 -1.108 2.493", "H 3.090 -0.284 1.059", "H -0.543 -2.267 -2.273", "H 1.557 -1.586 -3.281", "H 1.519 -2.465 -1.022"], "the reactants' complex": ["Si -0.355 2.992 0.383", "O -0.157 1.545 -0.402", "Si -1.019 0.219 -0.835", "O -1.462 -0.557 0.550", "Si -2.820 -0.949 1.418", "O 0.024 -0.737 -1.632", "Si 0.295 -2.198 -2.343", "C -2.494 0.660 -1.840", "O 2.738 1.005 -0.419", "O 2.819 -1.747 -0.047", "O 2.184 1.205 2.294", "O 0.985 -1.276 1.948", "H 0.950 3.684 0.374", "H -0.806 2.750 1.773", "H -1.369 3.803 -0.332", "H -3.529 0.289 1.819", "H -2.373 -1.694 2.614", "H -3.716 -1.791 0.591", "H 0.269 -3.273 -1.324", "H -0.767 -2.455 -3.348", "H 1.611 -2.153 -3.014", "H -2.192 1.186 -2.759", "H -3.170 1.320 -1.272", "H -3.055 -0.245 -2.126", "H 2.823 0.022 -0.386", "H 1.802 1.158 -0.643", "H 2.153 -1.681 0.684", "H 3.638 -2.031 0.386", "H 2.980 1.195 2.846", "H 2.511 1.222 1.363", "H 1.363 -0.391 2.170", "H 0.138 -1.078 1.507"], "saddle 1": ["Si 0.386 1.015 -2.470", "O 0.489 -0.153 -1.323", "Si -0.455 -0.495 0.043", "O -2.057 -0.870 -0.287", "Si -2.979 -2.222 -0.330", "O -0.853 1.287 0.120", "Si -2.288 2.038 0.298", "C 0.060 -0.473 1.853", "O 0.125 -2.219 -0.089", "O 3.296 0.468 0.219", "O 2.654 -1.873 0.345", "O 1.552 2.307 0.764", "H -1.011 1.240 -2.917", "H 0.967 2.312 -2.044", "H 1.170 0.535 -3.638", "H -4.382 -1.797 -0.560", "H -2.912 -2.971 0.950", "H -2.574 -3.130 -1.435", "H -2.025 3.484 0.536", "H -3.063 1.523 1.460", "H -3.152 1.933 -0.908", "H 0.199 -1.480 2.272", "H -0.703 0.054 2.446", "H 1.002 0.079 1.988", "H 0.625 2.021 0.533", "H 1.657 -2.061 0.182", "H 4.039 0.610 0.829", "H 0.108 -2.545 -1.002", "H 2.855 -2.218 1.230", "H 2.579 1.167 0.447", "H 1.738 3.060 0.182", "H 2.952 -0.626 0.307"], "intermediate 1": ["Si 2.602 1.829 -1.505", "O 1.526 0.615 -1.235", "Si 0.699 0.134 0.150", "O 1.516 1.413 1.094", "Si 2.466 1.660 2.383", "O -0.325 -0.930 -0.853", "Si -0.448 -1.004 -2.482", "C 1.343 -1.264 1.221", "O -3.002 0.942 -0.371", "O -4.062 -1.380 -0.117", "O -0.786 0.949 0.575", "O -1.816 -2.730 0.462", "H 2.985 1.730 -2.937", "H 3.835 1.694 -0.691", "H 2.010 3.170 -1.279", "H 2.782 3.111 2.488", "H 1.806 1.244 3.653", "H 3.756 0.921 2.292", "H 0.780 -1.520 -3.140", "H -1.551 -1.954 -2.791", "H -0.800 0.304 -3.097", "H 1.134 -2.261 0.811", "H 2.432 -1.169 1.364", "H 0.883 -1.204 2.223", "H -3.448 0.021 -0.285", "H -2.979 1.172 -1.315", "H -3.294 -1.948 0.170", "H -4.700 -1.407 0.614", "H -1.916 0.915 0.057", "H -0.653 1.727 1.138", "H -1.562 -2.700 1.396", "H -1.212 -2.080 0.008"], "saddle 2": ["Si 0.981 -2.199 2.580", "O 1.236 -1.409 1.157", "Si 0.258 -0.411 0.238", "O -1.035 -0.504 1.351", "Si -2.597 -0.301 1.734", "O 1.576 -0.078 -0.872", "Si 3.169 -0.458 -0.721", "C 0.382 1.592 0.743", "O -0.659 -1.122 -0.985", "O -1.123 1.974 -1.346", "O -2.919 0.078 -1.937", "O 0.793 1.333 -3.093", "H 0.724 -1.253 3.693", "H -0.139 -3.166 2.486", "H 2.228 -2.947 2.873", "H -3.041 1.097 1.483", "H -2.780 -0.604 3.176", "H -3.475 -1.209 0.948", "H 3.864 0.187 -1.865", "H 3.421 -1.918 -0.795", "H 3.754 0.073 0.536", "H 1.053 2.307 0.246", "H -0.369 2.091 1.370", "H 1.042 1.083 1.473", "H 1.200 0.813 -2.357", "H -0.166 -1.220 -1.813", "H -0.420 1.542 -0.337", "H -0.498 1.858 -2.117", "H -2.255 -0.554 -1.573", "H -3.740 -0.083 -1.449", "H 1.431 2.033 -3.297", "H -1.898 1.374 -1.531"], "the products' complex": ["Si -0.461 -1.000 3.511", "O -0.040 -1.431 1.980", "Si 0.039 -1.206 0.381", "O -1.207 -0.349 -0.171", "Si -2.508 0.630 -0.351", "O 1.398 -0.349 0.034", "Si 2.956 -0.155 0.575", "C 0.197 2.447 1.721", "O 0.091 -2.672 -0.305", "O -0.834 -0.146 -3.587", "O -0.167 -2.705 -2.952", "O 0.847 1.449 -2.116", "H 0.632 -0.210 4.121", "H -1.706 -0.197 3.483", "H -0.679 -2.240 4.291", "H -3.492 -0.043 -1.231", "H -2.087 1.911 -0.963", "H -3.122 0.889 0.972", "H 3.436 1.149 0.069", "H 3.802 -1.250 0.046", "H 2.977 -0.175 2.056", "H 0.203 3.490 2.069", "H -0.756 1.977 2.002", "H 1.025 1.899 2.190", "H 0.377 2.216 -1.756", "H -0.003 -2.720 -1.300", "H 0.311 2.421 0.628", "H -0.690 0.064 -4.522", "H -0.910 -3.264 -3.226", "H -0.422 -1.783 -3.221", "H 1.027 0.885 -1.338", "H -0.235 0.466 -3.090"], "saddle 3": ["Si -0.825 -2.793 -2.438", "O -0.841 -1.777 -1.165", "Si 0.144 -0.737 -0.203", "O 0.339 0.568 0.919", "Si 0.193 0.565 2.559", "O 0.060 -1.821 1.110", "Si -0.702 -3.251 1.358", "C 1.810 -0.815 -1.023", "O -0.798 0.613 -1.153", "O -1.864 2.708 -0.135", "O 0.111 4.534 0.043", "O 1.993 2.573 0.029", "H -0.907 -2.039 -3.718", "H -1.999 -3.697 -2.346", "H 0.411 -3.617 -2.469", "H 1.255 -0.221 3.234", "H 0.337 1.983 2.982", "H -1.136 0.083 3.007", "H -0.280 -4.292 0.385", "H -0.337 -3.710 2.721", "H -2.178 -3.112 1.289", "H 2.028 -1.835 -1.377", "H 2.606 -0.520 -0.322", "H 1.858 -0.140 -1.892", "H 1.412 1.824 0.306", "H -1.434 0.293 -1.813", "H -1.180 3.420 -0.010", "H -2.228 2.539 0.748", "H -1.186 1.448 -0.695", "H 0.176 4.996 0.893", "H 2.296 2.339 -0.862", "H 0.865 3.889 0.039"], "intermediate 2": ["Si -0.989 -2.953 -0.342", "O -1.139 -1.323 -0.419", "Si 0.143 -0.100 -0.560", "O 1.221 -1.310 -1.010", "Si 2.860 -1.312 -1.156", "O 1.474 1.033 -0.359", "Si 1.995 2.518 -0.741", "C -0.776 0.930 -1.825", "O -0.158 0.189 1.172", "O 0.907 2.001 2.716", "O -2.233 -0.607 2.477", "O -3.616 -0.405 0.148", "H -0.582 -3.560 -1.635", "H -2.332 -3.493 0.001", "H -0.041 -3.399 0.712", "H 3.343 -0.338 -2.166", "H 3.544 -1.060 0.136", "H 3.231 -2.674 -1.618", "H 1.026 3.574 -0.335", "H 2.232 2.668 -2.203", "H 3.281 2.780 -0.040", "H -0.091 1.274 -2.617", "H -1.614 0.398 -2.294", "H -1.179 1.835 -1.337", "H -2.751 -0.753 -0.193", "H -0.970 -0.163 1.685", "H 1.876 1.989 2.773", "H 0.683 2.914 2.476", "H -2.922 -0.522 1.770", "H 0.312 0.913 1.694", "H -4.269 -1.088 -0.068", "H -2.469 0.043 3.156"], "saddle 4": ["Si -1.841 -0.875 1.758", "O -0.475 -0.806 0.894", "Si 0.757 -0.115 -0.079", "O 1.953 -1.081 0.592", "Si 1.903 -2.236 1.762", "O 1.903 0.787 -1.019", "Si 3.531 0.886 -0.987", "C 0.451 1.644 0.954", "O 0.003 -0.688 -1.477", "O -1.122 2.207 -1.032", "O -2.519 -1.500 -1.895", "O -3.381 0.943 -1.157", "H -2.796 -1.838 1.148", "H -1.544 -1.337 3.140", "H -2.512 0.448 1.848", "H 1.033 -3.378 1.388", "H 1.450 -1.682 3.062", "H 3.291 -2.735 1.922", "H 4.047 1.222 0.367", "H 3.938 1.973 -1.916", "H 4.192 -0.368 -1.437", "H 0.936 2.593 0.684", "H -0.390 1.796 1.644", "H 1.217 1.126 1.563", "H -3.168 0.015 -1.448", "H 0.465 -0.424 -2.285", "H -0.327 1.720 -0.168", "H -3.963 1.305 -1.843", "H -2.749 -2.195 -1.260", "H -1.567 -1.281 -1.714", "H -2.006 1.702 -1.097", "H -0.710 2.173 -1.912"]}, "notes_on_the_results": {"doubts": ["For intermediate 1: a further imaginary mode of 349i cm⁻¹ remained, though it was pushed along that mode and relaxed again."]}, "run_times": ["search by a learned potential (OrbMol-v2) plus a model of solvation (32 atoms): 905 s on 32 vCPUs (AMD EPYC).", "convergence of saddles, with the descents to their ends, by B3LYP-D4 in C-PCM water, in PySCF, 5 runs (32 atoms): 924 to 1,270 s each on 16 vCPUs (AMD EPYC).", "relaxation of the lowest candidates by B3LYP-D4 in C-PCM water, in PySCF, 5 runs (32 atoms): 155 to 1,139 s each on 16 vCPUs (AMD EPYC).", "vibrations by B3LYP-D4 in C-PCM water, in PySCF, 8 runs (32 atoms): 716 to 1,317 s each on 32 vCPUs (AMD EPYC, Intel Xeon).", "search by a learned potential (OrbMol-v2) plus a model of solvation, 3 runs (12 to 20 atoms): 213 to 353 s each on 16 vCPUs (AMD EPYC).", "relaxation of the lowest candidates by B3LYP-D4 in C-PCM water, in PySCF, 2 runs (18 to 20 atoms): 205 to 395 s each on 8 vCPUs (AMD EPYC).", "vibrations by B3LYP-D4 in C-PCM water, in PySCF, 2 runs (18 to 20 atoms): 315 to 328 s each on 16 vCPUs (AMD EPYC).", "relaxation of the lowest candidates by B3LYP-D4 in C-PCM water, in PySCF, 3 runs (3 to 12 atoms): 17 to 133 s each on 4 vCPUs (AMD EPYC).", "vibrations by B3LYP-D4 in C-PCM water, in PySCF, 3 runs (3 to 12 atoms): 7 to 235 s each on 4 vCPUs (AMD EPYC, Intel Xeon).", "search by a learned potential (OrbMol-v2) plus a model of solvation, 2 runs (3 to 5 atoms): 10 to 12 s each on 4 vCPUs (AMD EPYC).", "def2-TZVPD single points in PySCF, in four functionals in SMD water, and in ωB97M-V also in C-PCM and a vacuum, 8 runs (32 atoms): 595 to 1,013 s each on 8 vCPUs (AMD EPYC, Intel Xeon).", "def2-TZVPD single points in PySCF, in four functionals in SMD water, and in ωB97M-V also in C-PCM and a vacuum, 5 runs (3 to 20 atoms): 18 to 327 s each on 4 vCPUs (AMD EPYC)."]}